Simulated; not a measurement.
{"formula": "Ti2Zn2C", "space_group": "R-3m", "property": "orbital make-up of the electronic states", "method": {"name": "r²SCAN, with Löwdin's projections of the states", "program": "our DFT code", "known_error": "In our tests on 61 crystals, our DFT code and VASP agreed within 0.05 eV on a centre and 1 point on a share nine times in ten, but another choice of orbitals often changes a share by 10 to 60% of itself, and typically moves a centre by 0.1 eV, or by 0.3 for an early metal's d and 0.7 for a metal's p."}, "notes": ["Our DFT code projects the states on free atoms' orbitals, made orthogonal by Löwdin's method, and our own script averages over energy, so counts and shares are approximate.", "A shell's centre is the mean energy of the middle 80% of its filled states, over all its element's atoms, and its marks are the means around their 10% and 90% points. Its count includes its share of the bonds, so a formally empty shell has one too.", "In our tests against measurement (in arXiv:1505.05245 and arXiv:2007.11150), r²SCAN put the d states of Zn and Cd 1.6 to 3.2 eV too high.", "Energies are from the Fermi level, and states are counted down to −17 eV. A shell may have gaps between its marks, so its centre is a mean and needn't be a level. Weight in a distant band can pull a mark far out, and the centre too.", "Densities of states are of both spins, and are converged to about 5%, except beside narrow peaks and in dips. Those at the Fermi level are averaged over about 0.1 eV, so beside a steep edge they take in its tail.", "The rest of the states lies in shells that aren't named, such as most elements' outer s, or in no orbital, as between the atoms. Most metals' empty p shells aren't projected on, so their neighbours' counts and shares take in part of that weight."], "structure": {"cell": {"a": 3.017, "c": 26.622}, "sites": [["Ti", "6c", 0, 0, 0.3766], ["Zn", "6c", 0, 0, 0.1277], ["C", "3a", 0, 0, 0]], "relaxed_in": "r²SCAN", "starting_structure": "a calculated one from the Alexandria database"}, "values": {"filled_shells": {"Ti 3d": {"electrons_per_atom": 2.9, "centre_eV": -2.35, "lower_mark_eV": -6.5, "upper_mark_eV": -0.5}, "Zn 3d": {"electrons_per_atom": 10.0, "centre_eV": -7.52, "lower_mark_eV": -8.0, "upper_mark_eV": -7.2}, "C 2p": {"electrons_per_atom": 3.3, "centre_eV": -3.69, "lower_mark_eV": -5.1, "upper_mark_eV": -2.6}}, "states_at_the_fermi_level_per_eV_per_atom": 0.38, "mean_states_per_eV_per_atom_in_ranges_from_the_fermi_level": {"−1.5 to 0 eV": 0.5, "−0.3 to 0 eV": 0.29, "0 to 0.3 eV": 0.45, "0 to 1.5 eV": 0.6}, "shares_at_the_fermi_level_percent": {"Ti 3d": 61, "C 2p": 4, "Zn 3d": 1, "the rest": 34}, "states_at_the_fermi_level_per_eV_per_atom_of_its_element": {"Ti 3d": 0.57, "Zn 3d": 0.005, "C 2p": 0.08}}, "ground_state": {"method": "r²SCAN", "program": "our DFT code", "energy_above_hull_meV_per_atom": 109, "magnetic_order": "none"}, "notes_on_the_results": {"notes": ["Within 1.5 eV of the Fermi level the density of states, per eV and atom and averaged over about 0.1 eV, is highest (0.87) at +0.90 eV. Within 1.5 eV of the Fermi level it is lowest (0.28) at −0.20 eV."]}, "run_times": {"this_property": ["Our DFT code, r²SCAN single point with density of states (5 atoms, 14×14×14 k-mesh, 25×25×25 k-mesh for the density of states): 22 s on 16 vCPUs (Intel Xeon)."]}}